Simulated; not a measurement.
{"film": "amorphous Ga–Zn oxide (Ga:Zn = 1:1)", "defect": "an oxygen vacancy", "method": "Plane-wave PAW DFT in VASP 6.6.1, with the potentials In_d, Ga_d_GW, Zn, O and H, at 450 eV, in a periodic amorphous cell of about 72 metal atoms, made self-consistent at the one k-point (¼, ¼, ¼). Each run begins with a rough one in PBEsol, which in a charged cell gives a BRMIX warning, as it starts from neutral atoms. Every run is a single point at a structure that r²SCAN relaxed in our DFT code, in a cell that a learned potential had quenched. A defect's structure is a minimum from a search about one site. It needn't be the lowest there, nor its charge the stable one. The cell has one defect for about 100 O, and a uniform background cancels any charge. Its O are matched to the perfect film's by the least movement, which also names any vacant site, and a distance from the defect is from the nearest of that site and its H. r²SCAN and LAK are meta-GGAs, and HSE06 is a screened hybrid. A shift is a core electron's binding energy, as XPS sees it, less its element's mean in the perfect cell. An initial-state shift has no hole, and is that of the depth of r²SCAN's 1s level, for the metals too. A shift with the hole comes from the cost in total energy of taking an electron from one atom's O 1s, In 3d, Ga 2p or Zn 2p shell and out of the cell, while the valence electrons relax, without spin, and the atoms and the other core electrons are held. That cost less the 1s level's depth is set against its mean over eight O, or two atoms of that metal, drawn at random from the perfect cell, and the difference is added to the initial-state shift. A defect's cell is aligned with the perfect one on the levels of the half of the atoms that lie furthest from the defect. The atoms described are any hydroxyl's O, the nearest metal to any H on metal and, where electrons are trapped, the nearby metal or pair of metals whose spheres gain most s electrons in r²SCAN. Beside an H, those must also match the metals that hold the electrons in our DFT code. If that leaves no O or no metal, the most changed one is added, which is that within 4 Å whose 1s level the defect moves most, up or down. In, Ga and Zn count as bonded to O within 2.65, 2.35 and 2.5 Å, and to H within 2.45, 2.2 and 2.25, and H to O within 1.3.", "film's_making": "The film is modelled by 8 cubic, periodic and stoichiometric cells of 162 atoms, with no surface and no hydrogen of their own. A learned potential cooled each from a melt, at 10 K/ps from 1,900 to 700 K, at no pressure. r²SCAN relaxed the cells to zero pressure, though a cube keeps a shear stress of about 1 GPa, and aged them: it put a vacancy (neutral, and +2) or a proton at each O, or a hydride beside each metal atom, relaxed, undid that and relaxed again, and kept any form that was over 0.04 eV lower with no O–O or metal–metal bond. A wider search can still find lower ones. A sputtered or ALD film isn't made so, and its structure may differ.", "known_errors": "An initial-state shift can have the wrong sign beside a defect: in our first 450 or so defects, r²SCAN's hole added 0.4 to 1.0 eV at a hydroxyl, and took 0.3 to 1.0 eV from a metal with trapped electrons, 0.2 ± 0.1 from a hydride's metal and 0.1 ± 0.2 from an O beside a vacancy. Beside a charged defect that was alone, with no free carriers, the shifts would be roughly 0.2 eV higher for each positive charge and lower for each negative one, which can be 100% of them, and that isn't added. The few drawn atoms leave the zero of the shifts with a hole unsure by about 0.04 eV, or 8% of a shift of 0.5 eV. In five defects' cells, a cutoff of 600 eV or four k-points moved r²SCAN's shifts by at most 0.01 eV, or 2% of their mean size. Between gases, such shifts were within about 5% of those of PySCF with all electrons, though each metal had only two or three gases. No larger cell was tried, and no second code has repeated a film.", "lab_check": "Against hydroxyls' measured O 1s shifts in eight crystalline hydroxides and oxyhydroxides, r²SCAN's were 14% (0.16 eV) off on average, mostly too small, which passes our bar of 25%. LAK's and HSE06's were 12% off. In amorphous InGaZnO₄, ZnGa₂O₄ and ZnAl₂O₄, seven separations of O 1s from a metal's line, less the same in that metal's own oxide, were 92% (0.23 eV) off in r²SCAN, which misses that bar, though the sources themselves scatter by 0.1 to 0.3 eV. The shifts of metal–metal bonds in GaSe and InSe had the right sign and were 33% too small, but are too few for a test. No shift at a vacancy or a hydride was checked.", "series": "XPS shifts: oxygen vacancies in amorphous Ga–Zn oxide (Ga:Zn = 1:1)", "cell": {"name": "cell 2, site 115", "atoms_with_no_defect": "Ga36 Zn36 O90", "side_Å": 12.53, "film's_density_g/cm³": 5.17}, "charge": "+2", "metals_about_the_vacant_site_in_the_perfect_film": "Ga2Zn", "atoms_within_4_Å_of_the_defect_or_described_below,_by_their_numbers_in_this_cell,_xyz_in_Å": "the vacant site: 0.00 0.00 0.00; Ga 22: 1.13 -1.52 -0.20; O 136: -0.64 -1.49 -1.02; Ga 33: -1.33 -0.06 1.55; Zn 68: -0.47 1.93 -0.87; O 99: 0.05 -1.46 1.62; O 91: 2.29 -0.12 0.35; O 137: -1.66 1.56 0.70; O 154: 1.31 1.76 -1.59; O 145: -1.97 1.09 -1.96; O 90: -2.79 -1.00 0.79; Zn 52: -1.31 -0.61 -2.72; Ga 17: -2.07 -2.37 -0.27; O 130: 1.95 -1.69 -1.89; Zn 70: 3.02 1.05 -1.08; Ga 16: 2.71 0.90 1.82; O 126: -0.87 0.41 3.27; Zn 50: -3.30 1.06 -0.46; O 100: 1.66 2.33 2.15; O 106: 1.76 -3.25 0.26; Ga 34: -0.35 -3.27 2.07; Zn 64: 0.58 -0.79 3.77; O 114: -0.46 3.91 -0.67", "atoms": [{"line": "O 1s of atom 136", "is": "the most changed O within 4 Å", "neighbours_(and_how_many_O_each_metal_has)": "Ga at 1.84 Å (4 O), Ga at 1.96 Å (5 O), Zn at 2.02 Å (4 O)", "from_the_defect_Å": 1.92, "in_the_perfect_film": "Ga at 1.77 Å (4 O), Zn at 1.93 Å (4 O), Zn at 2.06 Å (4 O)", "moved_from_there_Å": 1.07, "initial-state_shift_in_r²SCAN_eV": 0.29, "of_which_the_change_from_the_perfect_film_eV": 1.06, "shift_with_the_hole_eV": {"r²SCAN": 0.25, "LAK": 0.28, "HSE06": 0.29}}, {"line": "Ga 2p of atom 33", "is": "the most changed metal within 4 Å", "neighbours": "O at 1.84, 1.86, 1.89 and 1.97 Å; nearest metal Zn at 3.02 Å", "from_the_defect_Å": 2.04, "in_the_perfect_film": "O at 1.82, 1.86, 1.90 and 1.91 Å; nearest metal Zn at 2.86 Å", "moved_from_there_Å": 0.32, "initial-state_shift_in_r²SCAN_eV": 0.83, "of_which_the_change_from_the_perfect_film_eV": 0.92, "shift_with_the_hole_eV": {"r²SCAN": 0.8, "LAK": 0.79, "HSE06": 0.85}}], "other_atoms_within_4_Å": {"columns": "the atom (and its neighbours), its distance from the defect in Å, its initial-state shift in r²SCAN, and the change in that from the perfect film, in eV", "rows": ["Ga 22 (5 O) 1.90 0.23 0.35", "Zn 68 (4 O, was 5 O) 2.17 0.09 0.69", "O 99 (Ga3Zn, was Ga2Zn) 2.18 0.93 0.97", "O 91 (Ga2Zn) 2.32 0.18 0.18", "O 137 (GaZn3) 2.39 0.45 0.65", "O 154 (GaZn2) 2.71 0.00 0.41", "O 145 (Zn4) 2.98 0.21 0.08", "O 90 (Ga2Zn2, was Ga2Zn) 3.07 0.88 0.33", "Zn 52 (4 O) 3.08 0.08 0.43", "Ga 17 (4 O) 3.16 0.48 0.55", "O 130 (Ga2Zn) 3.20 -0.30 0.08", "Zn 70 (4 O) 3.38 -0.05 0.27", "Ga 16 (4 O) 3.38 -0.07 0.04", "O 126 (GaZn3) 3.41 0.59 0.23", "Zn 50 (4 O, was 3 O) 3.50 0.83 0.13", "O 100 (GaZn2) 3.58 -0.35 -0.02", "O 106 (Ga3) 3.70 0.19 0.25", "Ga 34 (4 O) 3.89 0.47 0.40", "Zn 64 (4 O) 3.89 0.80 0.42", "O 114 (GaZn2) 3.99 0.25 0.32"]}, "initial-state_shifts_in_r²SCAN_of_the_cell's_89_O": {"mean_change_from_the_perfect_film_of_the_12_within_4_Å_eV": 0.38, "greatest_eV": {"here": 0.95, "at_the_same_sites_in_the_perfect_film": 0.87}, "number_over_+0.8_eV": {"here": 6, "at_the_same_sites_in_the_perfect_film": 2}}, "rough_addition_to_the_shifts_beside_the_defect_if_it_were_alone,_with_no_background_or_free_carriers,_as_a_point_charge_in_the_film's_calculated_static_permittivity_eV": 0.49, "mean_seconds_for_one_hole_on_16_vCPUs,_with_the_last_two_starting_from_r²SCAN's_orbitals": {"the start in PBEsol": 222, "r²SCAN": 266, "LAK": 316, "HSE06": 2680}, "run_times": ["r²SCAN ground state, with core levels and field gradients, in VASP, 2 runs (161 to 162 atoms): 400 to 442 s each on 16 vCPUs (Intel Xeon).", "single points with a core hole in r²SCAN, then LAK, then HSE06, in VASP, 2 runs (161 atoms): 2,798 to 4,171 s each on 16 vCPUs (AMD EPYC, Intel Xeon).", "LAK ground state, with core levels and field gradients, in VASP (161 atoms): 468 s on 16 vCPUs (Intel Xeon).", "HSE06 ground state, with core levels and field gradients, in VASP (161 atoms): 3,626 s on 16 vCPUs (AMD EPYC)."]}